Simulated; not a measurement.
{"formula": "NaSn2VCl8", "space_group": "P2/m", "property": "magnetic ground state among collinear orders", "method": {"name": "r²SCAN+U+rVV10 (U = 1 eV on V)", "program": "dft", "known_error": "On oxides and halides with a U in our tests, it told rightly whether a magnet has a net moment or is an antiferromagnet in 158 of 184, missed measured ordered moments by 0.3 μB on average, and gave an order to 10 of 11 that really have none. Its competing phases and elements may have used any of our builds. Put on one zero, their energies agreed within 0.13 meV per atom in nine of ten, but about one magnetic run in fifty ended in another state."}, "notes": ["The moments are spins alone, and a site's is that within a sphere whose radius is about 0.4 of its atom's shortest bond.", "The values with spin–orbit coupling rest on a further run, with no atom moved and the spins started along c. All the others leave it out.", "In our tests on five chlorides and bromides, the gap in r²SCAN with a U was up to 1.5 eV too narrow."], "caution": "Some of these results are doubtful; see the notes after them.", "structure": {"cell": {"a": 6.17, "b": 7.706, "c": 6.62, "beta": 93.14}, "sites": [["Na", "1a", 0, 0, 0], ["Sn", "2l", 0.5, 0.2636, 0.5], ["V", "1b", 0, 0.5, 0], ["Cl", "2m", 0.273, 0, 0.645], ["Cl", "2n", 0.1858, 0.5, 0.7005], ["Cl", "4o", 0.2383, 0.2729, 0.1355]], "relaxed_in": "r²SCAN+U+rVV10 (U = 1 eV on V)", "starting_structure": "a calculated one from the Alexandria database"}, "values": {"magnetic_order": "antiferromagnetic", "kind_of_order_is_decided_in_this_method": true, "net_moment_μB_per_formula_unit": 0.0, "site_moments_μB": {"V": [1.74, -1.74]}, "with_spin_orbit": {"sizes_of_spin_moments_μB": {"V": 1.74}}, "without_it_on_the_same_k_points": {"sizes_of_spin_moments_μB": {"V": 1.74}}, "list_of_orders": [{"order": "the ground state's order (spins opposed in all of the V–V pairs at 6.17 Å, none at 6.62 Å and all at 7.71 Å)", "energy_meV_per_magnetic_atom": -1.7}, {"order": "spins opposed in all of the V–V pairs at 6.17 Å, none at 6.62 Å and none at 7.71 Å", "energy_meV_per_magnetic_atom": -1.7}, {"order": "spins opposed in all of the V–V pairs at 6.17 Å, all at 6.62 Å and all at 7.71 Å", "energy_meV_per_magnetic_atom": -0.3}, {"order": "spins opposed in all of the V–V pairs at 6.17 Å, all at 6.62 Å and none at 7.71 Å", "energy_meV_per_magnetic_atom": -0.2}, {"order": "parallel spins", "energy_meV_per_magnetic_atom": 0}]}, "ground_state": {"method": "r²SCAN+U+rVV10", "program": "dft", "energy_above_hull_meV_per_atom": 62}, "notes_on_the_results": {"notes": ["By their coarse meshes of k-points, the list's energies can be several meV off.", "Spins are opposed in all of the V–V pairs at 6.17 Å and in none at 6.62 Å. The spins form alternating (110) layers, 4.8 Å apart. With its spins parallel, the net moment is 2.00 μB per formula unit, which counts the spin outside the spheres too.", "This is the lowest state found from nine collinear starts. The list's distances and energies, per V, are from rougher runs with fewer k-points, on the structure relaxed from parallel spins. With the full k-points, and relaxed only where that promised a gain, this state lies 1.7 meV per V below parallel spins. Relaxing this order promised next to no gain, so its structure is the one to which the parallel start relaxed. The list leaves out further states, from −0.1 up.", "The electrons with a U may settle in several states, and this is the lowest that a search found in this cell."]}}